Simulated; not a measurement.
{"material": "amorphous HfSiO₄", "defect": "Ni in place of Si", "method": "These results are calculated by density functional theory, in the hybrid HSE06 unless a key names another functional. The film is modelled by 6 periodic cells, with no surface, which were chosen from 8 for a low energy, a wide gap and few dangling bonds. First the learned potential PET-MAD-S 1.6 quenched them from the melt at about 70 K/ps, with springs to keep hot anions from pairing. r²SCAN then aged each by keeping whichever of over 100 local disturbances lowered it, and r²SCAN+rVV10 relaxed it to zero stress. Plain r²SCAN then relaxed its atoms once more. Each site is a random Si atom of a cell. The film only relaxes about the defect, and isn't melted or annealed with it, so an impurity that was there during growth may be bonded otherwise. Our plane-wave PAW DFT code relaxed each charge at fixed volume and spin, first in r²SCAN (500 eV) from distorted starts and from the neighbouring charges' structures, and then in HSE06 (450 eV) from the best of those, at Γ. Spin–orbit coupling and zero-point motion are left out. Charged cells have Kumagai and Oba's correction, and vertical levels that of Gake et al., both in our own code, with the film's dielectric constants from perturbation theory in r²SCAN, at Γ in one to three of its cells.", "known_error": "In our tests, mostly on vacancies, H and main-group guests in oxides and nitrides, a site's thermodynamic level in HSE06 moved by 0.05 eV in VASP at the same structures (root mean square), by 0.2 in a cell four times as large, and by 0.2 with 60% more starts, which moved a mean of six sites by 0.1. Most hardly moved, and a few by 1 eV or more. Those starts moved HSE06's vertical levels by 0.4 eV, and formation energies in both HSE06 and r²SCAN by 0.2, apart from two sites in Si₃N₄. Where we compared them, HSE06's gaps of such cells lay from about 1.5 eV under measured ones (SiO₂ and AlN) to about 1 over (Nb₂O₅), so whether a level near an edge is in a real film's gap isn't settled.", "check_against_measurements": "In HSE06, eleven vertical levels in amorphous oxides were 0.9 eV from measured absorption, photoemission and detrapping energies (root mean square), which misses our bar of 0.6, though an absorption also has the attraction that these leave out. The error in a change was 1.2 eV, against 2.1 for predicting none. HSE06's thermodynamic levels in two silicate glasses failed against redox potentials in melts: under 80% of pairs were in order, and changes were worse than predicting none. A melt compensates each charge and these cells don't, and the errors follow the defect's charge, by about 1 eV for each unit.", "definitions": "A level is the Fermi level at which two relaxed charges are equal in energy, whatever barrier lies between them. A vertical level keeps the atoms of its first charge, and has no attraction between electron and hole. Each method's edges are its own highest filled and lowest empty levels of the same cell with nothing added. They can be tail states, and they and the film's own traps can lie on the miscoordinated atoms that a fast quench leaves. U is the level at which a charge gains an electron less that at which it loses one. It is given only at sites where every carrier is on or beside the defect, and the spin on the Ni changes in both steps with no bond between anions made or broken, so its mean needn't be the difference of the mean levels. A carrier counts as spread if under about half of it lies in a sphere of 15 atoms' volume. So small a cell can't hold a shallow, hydrogen-like state. A state with no unpaired electron is spin-restricted. Each method has its own state of each charge, which is the lowest that it found, except that one with a spread carrier has to be 0.7 eV lower to count, and one with a carrier trapped elsewhere 0.5 eV. Charges that weren't tried can be lower, as the film itself can trap further carriers. A bond is any contact within 0.45 Å of the covalent radii's sum that no third atom bridges at over 80°. Formation energies have the Fermi level at the method's own valence edge, and exchange atoms with fcc Ni and Si. They leave out what the glass itself gained, where undoing the defect shows a gain. If the Ni held all the change, its formal valence would be the charge plus 4. An atom's spin or share is that in its Voronoi cell.", "charges_tried": ["+1", "0", "−1", "−2", "−3"], "site": "3 of 6", "place_angstrom": [8.47, 3.89, 1.51], "bonds_of_the_Si_that_was_there_in_r2scan": "O at 1.61, O at 1.62, O at 1.62, O at 1.68 Å", "the_host_cells_atoms_by_number_of_bonds_in_r2scan": {"Hf": {"5": 3, "6": 9, "7": 6}, "O": {"2": 35, "3": 35, "4": 2}, "Si": {"4": 18}}, "structure_before_relaxing_made_from_the_r2scan_host": {"lattice_angstrom": [[11.518, -0.113, 0.34], [-0.113, 11.461, 0.199], [0.34, 0.199, 11.289]], "positions_angstrom": {"Hf1": [7.66, 9.2, 2.18], "Hf2": [6.88, 6.23, 3.73], "Hf3": [9.66, 10.24, 7.6], "Hf4": [7.88, 3.55, 4.8], "Hf5": [10.28, 5.76, 9.98], "Hf6": [1.87, 8.16, 2.47], "Hf7": [10.61, 1.58, 5.61], "Hf8": [9.3, 8.92, 10.45], "Hf9": [7.27, 6.75, 11.38], "Hf10": [7.3, 0.22, 5.04], "Hf11": [2.53, 3.62, 5.85], "Hf12": [1.2, 1.51, 1.29], "Hf13": [2.42, 6.29, 8.42], "Hf14": [11.29, 7.45, 7.28], "Hf15": [5.84, 5.38, 6.86], "Hf16": [1.48, 0.86, 7.5], "Hf17": [9.59, 0.59, 2.69], "Hf18": [4.98, 1.98, 6.75], "O19": [6.54, 9.59, 6.0], "O20": [5.34, 0.03, 6.17], "O21": [5.98, 5.49, 8.83], "O22": [7.21, 1.67, 10.68], "O23": [5.86, 9.75, 2.57], "O24": [10.62, 7.07, 11.47], "O25": [10.53, 7.1, 2.91], "O26": [0.44, 6.56, 8.76], "O27": [6.72, 6.99, 5.91], "O28": [11.37, 9.42, 6.47], "O29": [9.76, 3.47, 5.84], "O30": [6.53, 2.09, 5.36], "O31": [7.47, 4.14, 2.76], "O32": [2.27, 10.68, 8.38], "O33": [4.5, 3.94, 6.6], "O34": [4.78, 9.69, 8.24], "O35": [9.92, 5.5, 7.9], "O36": [4.1, 11.14, 3.84], "O37": [10.92, 6.75, 5.5], "O38": [9.6, 9.0, 1.24], "O39": [0.94, 3.48, 1.36], "O40": [8.79, 10.44, 9.35], "O41": [4.07, 6.64, 6.83], "O42": [8.59, 7.06, 9.86], "O43": [3.47, 5.2, 9.66], "O44": [3.64, 10.18, 10.57], "O45": [4.86, 0.98, 9.79], "O46": [3.94, 9.11, 5.83], "O47": [4.98, 6.28, 3.23], "O48": [0.95, 9.36, 3.75], "O49": [2.9, 8.11, 9.14], "O50": [2.88, 7.24, 4.4], "O51": [5.47, 6.03, 11.29], "O52": [6.28, 4.71, 4.91], "O53": [9.72, 2.86, 8.24], "O54": [4.51, 0.02, 1.01], "O55": [0.67, 8.42, 0.95], "O56": [7.76, 8.18, 4.07], "O57": [0.88, 2.35, 5.79], "O58": [3.36, 9.27, 2.07], "O59": [7.47, 6.99, 1.95], "O60": [11.11, 0.34, 1.5], "O61": [1.78, 7.71, 6.72], "O62": [3.01, 4.6, 4.2], "O63": [3.63, 1.87, 4.95], "O64": [3.06, 2.02, 7.4], "O65": [8.87, 5.54, 4.36], "O66": [5.37, 3.51, 10.48], "O67": [1.83, 4.95, 7.04], "O68": [8.08, 4.77, 0.2], "O69": [8.18, 10.69, 3.71], "O70": [2.5, 6.3, 2.16], "O71": [0.56, 1.94, 8.87], "O72": [9.82, 1.42, 10.4], "O73": [8.67, 0.18, 6.36], "O74": [10.49, 8.63, 8.75], "O75": [10.81, 3.91, 10.33], "O76": [2.63, 1.03, 11.13], "O77": [8.84, 8.62, 6.59], "O78": [10.95, 2.26, 3.45], "O79": [10.83, 11.32, 4.65], "O80": [7.52, 8.84, 11.43], "O81": [8.19, 11.25, 1.25], "O82": [11.07, 0.33, 7.19], "O83": [8.67, 1.66, 4.22], "O84": [1.79, 11.28, 5.4], "O85": [9.98, 4.26, 1.9], "O86": [8.54, 2.22, 1.32], "O87": [6.26, 2.34, 8.23], "O88": [11.47, 4.84, 3.86], "O89": [7.74, 4.32, 6.9], "O90": [2.12, 1.01, 2.9], "Si91": [3.19, 7.68, 5.93], "Si92": [7.57, 8.34, 5.68], "Si93": [10.4, 6.05, 4.17], "Si94": [11.27, 3.71, 2.73], "Si95": [9.3, 4.13, 7.3], "Si96": [10.69, 7.78, 1.45], "Si97": [5.95, 2.17, 9.79], "Si98": [3.33, 9.64, 9.08], "Si99": [4.42, 10.41, 2.42], "Si100": [5.05, 9.92, 6.68], "Si101": [5.02, 5.05, 10.07], "Si102": [3.41, 5.94, 3.43], "Si103": [0.46, 10.37, 4.87], "Si104": [4.0, 0.22, 10.91], "Si105": [8.57, 1.3, 11.39], "Si106": [2.99, 0.63, 4.18], "Si107": [10.66, 2.5, 9.55], "Ni108": [8.47, 3.89, 1.51]}}, "gap_in_hse06_ev": 6.04, "gap_in_r2scan_ev": 4.88, "levels": [{"charges": "+1/0", "above_valence_edge_in_hse06_ev": 1.44, "below_conduction_edge_in_hse06_ev": 4.6, "above_valence_edge_in_r2scan_ev": 0.34, "notes_on_hse06": ["Here the spin changes on the atoms beside the Ni, and hardly on the Ni itself."]}, {"charges": "0/−1", "above_valence_edge_in_hse06_ev": 1.36, "below_conduction_edge_in_hse06_ev": 4.68, "above_valence_edge_in_r2scan_ev": 0.42}, {"charges": "−1/−2", "above_valence_edge_in_hse06_ev": 1.9, "below_conduction_edge_in_hse06_ev": 4.14, "above_valence_edge_in_r2scan_ev": 1.5}, {"charges": "−2/−3", "above_valence_edge_in_hse06_ev": 5.42, "below_conduction_edge_in_hse06_ev": 0.61, "above_valence_edge_in_r2scan_ev": 4.46}, {"charges": "+1/−1", "above_valence_edge_in_hse06_ev": 1.4, "below_conduction_edge_in_hse06_ev": 4.64, "above_valence_edge_in_r2scan_ev": 0.38}], "vertical_levels": [{"from_charge": "+1", "to_charge": "0", "above_valence_edge_in_hse06_ev": 3.53, "below_conduction_edge_in_hse06_ev": 2.51}, {"from_charge": "0", "to_charge": "+1", "above_valence_edge_in_hse06_ev": -0.25, "below_conduction_edge_in_hse06_ev": 6.29, "notes_on_hse06": ["Here it lies within the valence band."]}, {"from_charge": "0", "to_charge": "−1", "above_valence_edge_in_hse06_ev": 5.13, "below_conduction_edge_in_hse06_ev": 0.91}, {"from_charge": "−1", "to_charge": "−2", "above_valence_edge_in_hse06_ev": 3.39, "below_conduction_edge_in_hse06_ev": 2.64}, {"from_charge": "−2", "to_charge": "−1", "above_valence_edge_in_hse06_ev": 0.64, "below_conduction_edge_in_hse06_ev": 5.4}, {"from_charge": "−2", "to_charge": "−3", "above_valence_edge_in_hse06_ev": 6.54, "below_conduction_edge_in_hse06_ev": -0.51, "notes_on_hse06": ["Here it lies within the conduction band."]}, {"from_charge": "−3", "to_charge": "−2", "above_valence_edge_in_hse06_ev": 3.67, "below_conduction_edge_in_hse06_ev": 2.37}], "u_by_charge_in_hse06_ev": {"−2": 3.53}, "states_in_hse06": [{"charge": "+1", "unpaired_electrons": 3, "carriers": "on or beside the defect", "lowest_of_the_charges_tried_at_fermi_levels": "below 1.40 eV", "formation_energy_in_r2scan_ev": 7.8, "correction_included_in_hse06_ev": 0.26, "bonds_of_the_added_Ni": "O at 1.96, O at 1.99, O at 2.01, O at 2.01, O at 2.14 Å", "new_bonds_between_anions": ["O31–O68 at 1.31 Å"], "atoms_with_most_spin": [{"atom": "Ni108", "spin": 1.76}, {"atom": "O31", "spin": 0.59, "from_the_added_atom_angstrom": 2.9, "bonds": "O at 1.30, Hf at 2.32 Å"}, {"atom": "O68", "spin": 0.43, "from_the_added_atom_angstrom": 2.0, "bonds": "O at 1.30, Ni at 2.01, Hf at 2.25 Å"}], "other_minima": [{"uncorrected_energy_over_this_in_hse06_ev": 0.43, "unpaired_electrons": 3}, {"uncorrected_energy_over_this_in_hse06_ev": 1.31, "unpaired_electrons": 1, "carriers": "some trapped elsewhere in the film"}, {"uncorrected_energy_over_this_in_hse06_ev": 1.29, "unpaired_electrons": 3, "carriers": "some trapped elsewhere in the film"}, {"uncorrected_energy_over_this_in_hse06_ev": 1.29, "unpaired_electrons": 5, "carriers": "some trapped elsewhere in the film"}, {"uncorrected_energy_over_this_in_hse06_ev": 1.68, "unpaired_electrons": 1, "carriers": "some trapped elsewhere in the film"}, {"uncorrected_energy_over_this_in_hse06_ev": 1.71, "unpaired_electrons": 5, "carriers": "some trapped elsewhere in the film"}, {"uncorrected_energy_over_this_in_hse06_ev": 2.06, "unpaired_electrons": 3}], "unpaired_electrons_tried_in_either_method": [1, 3, 5], "starts": {"HSE06": 11, "r²SCAN": 36}, "largest_force_ev_per_angstrom": 0.031, "relaxed_positions_of_atoms_that_moved_over_0.15_angstrom": {"Hf2": [6.8, 6.44, 3.85], "Hf4": [8.07, 3.58, 4.71], "Hf7": [10.59, 1.55, 5.87], "Hf8": [8.89, 9.06, 10.43], "Hf9": [7.13, 6.67, 11.56], "Hf16": [1.49, 1.02, 7.71], "Hf17": [9.77, 0.61, 2.89], "O19": [6.63, 9.62, 6.18], "O24": [10.73, 6.28, 11.88], "O25": [10.51, 7.21, 3.03], "O29": [9.89, 3.59, 5.79], "O31": [6.88, 4.54, 1.56], "O33": [4.56, 3.93, 6.46], "O34": [4.74, 9.84, 8.26], "O38": [9.48, 8.56, 1.01], "O39": [-0.05, 3.32, 1.23], "O40": [8.44, 10.41, 9.13], "O42": [8.63, 6.93, 10.19], "O51": [5.36, 6.04, 11.15], "O52": [6.42, 4.68, 4.68], "O53": [9.8, 2.79, 8.05], "O55": [0.55, 8.2, 0.85], "O56": [7.72, 8.36, 4.14], "O57": [0.91, 2.31, 6.03], "O59": [7.42, 7.08, 2.07], "O60": [11.28, 0.15, 1.73], "O65": [8.78, 5.66, 4.33], "O68": [7.75, 4.47, 0.6], "O69": [8.12, 10.84, 3.49], "O71": [0.57, 2.2, 9.03], "O72": [9.8, 1.23, 10.18], "O74": [10.31, 8.57, 8.88], "O75": [10.28, 3.86, 10.33], "O78": [11.22, 2.13, 3.81], "O79": [10.77, 11.26, 4.87], "O80": [7.18, 8.67, 11.41], "O81": [8.14, 10.64, 0.59], "O82": [11.11, 0.3, 7.45], "O83": [8.84, 1.6, 4.44], "O85": [9.27, 3.61, 2.9], "O86": [8.77, 1.55, 1.31], "O88": [11.36, 4.9, 3.77], "O90": [2.24, 1.25, 2.82], "Si94": [10.9, 3.54, 3.07], "Si96": [10.62, 7.46, 1.42], "Si105": [8.61, 0.94, 11.25], "Ni108": [9.43, 3.42, 0.95]}}, {"charge": "0", "unpaired_electrons": 2, "carriers": "on or beside the defect", "formation_energy_in_r2scan_ev": 8.13, "bonds_of_the_added_Ni": "O at 1.88, O at 1.92, O at 2.00, O at 2.02 Å", "new_bonds_between_anions": ["O31–O68 at 1.44 Å"], "atoms_with_most_spin": [{"atom": "Ni108", "spin": 1.76}], "other_minima": [{"uncorrected_energy_over_this_in_hse06_ev": 0.54, "unpaired_electrons": 4}, {"uncorrected_energy_over_this_in_hse06_ev": 0.77, "unpaired_electrons": 2}, {"uncorrected_energy_over_this_in_hse06_ev": 1.11, "unpaired_electrons": 0}], "unpaired_electrons_tried_in_either_method": [0, 2, 4], "starts": {"HSE06": 4, "r²SCAN": 41}, "largest_force_ev_per_angstrom": 0.014, "relaxed_positions_of_atoms_that_moved_over_0.15_angstrom": {"Hf1": [7.55, 9.15, 2.08], "Hf4": [8.04, 3.52, 4.25], "Hf5": [10.43, 5.79, 9.96], "Hf6": [1.71, 8.16, 2.43], "Hf7": [10.52, 1.61, 5.87], "Hf8": [8.88, 8.98, 10.39], "Hf9": [7.11, 6.57, 11.53], "Hf16": [1.5, 0.99, 7.65], "Hf17": [9.84, 0.54, 2.87], "Hf18": [5.07, 2.04, 6.52], "O21": [5.73, 5.66, 8.89], "O22": [7.34, 1.63, 10.57], "O24": [10.86, 6.28, 11.83], "O25": [10.71, 7.15, 2.99], "O26": [0.55, 6.65, 8.82], "O29": [9.51, 3.55, 5.79], "O30": [6.59, 2.06, 5.05], "O31": [7.04, 4.43, 2.54], "O35": [10.13, 5.44, 7.88], "O38": [9.45, 8.46, 1.01], "O39": [0.42, 3.35, 1.32], "O40": [8.43, 10.34, 9.09], "O42": [8.68, 6.76, 10.22], "O43": [3.34, 5.08, 9.78], "O45": [4.98, 0.89, 9.78], "O47": [4.88, 6.23, 3.52], "O51": [5.34, 5.81, 11.42], "O52": [6.62, 4.65, 5.03], "O53": [9.85, 2.78, 8.02], "O55": [0.58, 8.28, 0.82], "O57": [0.85, 2.37, 6.05], "O59": [7.22, 7.07, 2.02], "O60": [11.29, 0.21, 1.61], "O62": [2.82, 4.62, 4.27], "O65": [8.87, 5.63, 4.2], "O66": [5.44, 3.43, 10.29], "O68": [7.57, 4.56, 1.21], "O69": [8.18, 10.75, 3.44], "O71": [0.59, 2.17, 9.0], "O72": [9.83, 1.15, 10.15], "O74": [10.27, 8.51, 8.82], "O75": [10.23, 3.78, 10.36], "O76": [2.69, 1.14, 10.99], "O78": [11.25, 2.1, 3.87], "O79": [10.75, 11.25, 4.88], "O80": [7.17, 8.58, 11.3], "O81": [8.11, 10.57, 0.52], "O82": [11.09, 0.3, 7.4], "O83": [8.83, 1.56, 4.31], "O85": [9.53, 3.53, 2.72], "O86": [8.71, 1.47, 1.28], "O87": [6.29, 2.19, 8.08], "O89": [7.73, 4.54, 7.48], "O90": [2.23, 1.12, 2.78], "Si94": [11.13, 3.5, 3.03], "Si96": [10.69, 7.45, 1.38], "Si97": [6.05, 2.07, 9.67], "Si102": [3.29, 5.96, 3.55], "Si105": [8.62, 0.88, 11.2], "Si107": [10.56, 2.41, 9.46], "Ni108": [9.07, 3.4, 0.91]}}, {"charge": "−1", "unpaired_electrons": 3, "carriers": "on or beside the defect", "lowest_of_the_charges_tried_at_fermi_levels": "above 1.40 eV and below 1.90 eV", "formation_energy_in_r2scan_ev": 8.55, "correction_included_in_hse06_ev": 0.1, "bonds_of_the_added_Ni": "O at 1.80, O at 1.80, O at 1.83, O at 1.97 Å", "atoms_with_most_spin": [{"atom": "Ni108", "spin": 2.13}, {"atom": "O31", "spin": 0.29, "from_the_added_atom_angstrom": 1.8, "bonds": "Ni at 1.80, Hf at 2.13, Hf at 2.27 Å"}, {"atom": "O68", "spin": 0.24, "from_the_added_atom_angstrom": 1.8, "bonds": "Ni at 1.80, Hf at 2.10, Hf at 2.27 Å"}, {"atom": "O85", "spin": 0.15, "from_the_added_atom_angstrom": 1.8, "bonds": "Si at 1.63, Ni at 1.83, Hf at 2.31 Å"}], "other_minima": [{"uncorrected_energy_over_this_in_hse06_ev": 0.54, "unpaired_electrons": 3}], "unpaired_electrons_tried_in_either_method": [1, 3], "starts": {"HSE06": 2, "r²SCAN": 33}, "largest_force_ev_per_angstrom": 0.016, "relaxed_positions_of_atoms_that_moved_over_0.15_angstrom": {"Hf5": [10.28, 5.71, 10.19], "Hf8": [9.01, 9.19, 10.38], "Hf17": [9.66, 0.96, 2.7], "Hf18": [4.99, 2.0, 6.6], "O22": [7.24, 1.56, 10.44], "O24": [10.88, 6.43, 11.92], "O25": [10.53, 7.26, 3.09], "O26": [0.41, 6.66, 8.87], "O31": [7.31, 4.19, 2.85], "O37": [10.93, 6.63, 5.63], "O38": [9.52, 8.65, 1.06], "O40": [8.41, 10.44, 9.03], "O42": [8.77, 7.16, 10.04], "O57": [0.89, 2.34, 6.0], "O62": [2.86, 4.64, 4.29], "O68": [8.13, 4.77, 0.05], "O69": [8.15, 10.95, 3.41], "O74": [10.41, 8.8, 8.81], "O78": [11.28, 2.19, 3.79], "O80": [7.29, 8.74, 11.37], "O81": [8.15, 10.71, 0.55], "O83": [8.78, 1.77, 4.36], "O85": [9.85, 3.21, 2.18], "O86": [8.21, 1.65, 1.32], "O88": [11.3, 4.9, 3.7], "Si94": [11.29, 3.54, 2.86], "Si96": [10.67, 7.57, 1.49], "Si105": [8.51, 0.99, 11.2], "Ni108": [8.23, 3.61, 1.41]}}, {"charge": "−2", "unpaired_electrons": 2, "carriers": "on or beside the defect", "lowest_of_the_charges_tried_at_fermi_levels": "above 1.90 eV and below 5.42 eV", "formation_energy_in_r2scan_ev": 10.05, "correction_included_in_hse06_ev": 0.47, "bonds_of_the_added_Ni": "O at 1.87, O at 1.92, O at 1.99, O at 2.06 Å", "atoms_with_most_spin": [{"atom": "Ni108", "spin": 1.77}], "unpaired_electrons_tried_in_either_method": [0, 2], "starts": {"HSE06": 1, "r²SCAN": 21}, "largest_force_ev_per_angstrom": 0.042, "relaxed_positions_of_atoms_that_moved_over_0.15_angstrom": {"Hf1": [7.56, 9.08, 2.0], "Hf4": [8.03, 3.52, 4.27], "Hf5": [10.22, 5.7, 10.15], "Hf7": [10.54, 1.66, 5.82], "Hf8": [9.01, 9.19, 10.34], "Hf9": [7.21, 6.66, 11.25], "Hf11": [2.53, 3.64, 6.03], "Hf15": [6.01, 5.41, 6.99], "Hf17": [9.79, 0.61, 2.81], "Hf18": [5.1, 2.06, 6.47], "O21": [5.91, 5.81, 9.0], "O22": [7.37, 1.7, 10.53], "O24": [10.89, 6.42, 11.86], "O25": [10.8, 7.22, 3.04], "O26": [0.44, 6.67, 8.89], "O29": [9.54, 3.58, 5.83], "O30": [6.56, 2.05, 4.98], "O31": [7.11, 4.3, 2.67], "O35": [10.08, 5.48, 7.95], "O38": [9.51, 8.59, 1.09], "O39": [0.59, 3.44, 1.36], "O40": [8.4, 10.38, 8.96], "O42": [8.77, 7.2, 9.93], "O45": [5.01, 0.93, 9.82], "O47": [4.88, 6.18, 3.54], "O48": [0.97, 9.5, 3.7], "O50": [2.78, 7.29, 4.51], "O51": [5.45, 5.79, 11.48], "O52": [6.7, 4.68, 5.17], "O53": [9.94, 2.78, 8.04], "O57": [0.87, 2.4, 5.99], "O59": [7.26, 6.97, 1.86], "O62": [2.82, 4.63, 4.34], "O64": [3.19, 1.97, 7.31], "O65": [8.9, 5.67, 4.19], "O66": [5.47, 3.48, 10.2], "O67": [1.85, 4.93, 7.24], "O68": [8.11, 4.88, -0.1], "O69": [8.2, 10.74, 3.45], "O72": [9.89, 1.23, 10.21], "O74": [10.45, 8.83, 8.78], "O75": [10.7, 3.77, 10.31], "O76": [2.72, 1.18, 11.05], "O77": [8.89, 8.64, 6.39], "O78": [11.24, 2.14, 3.8], "O79": [10.76, 11.28, 4.82], "O80": [7.27, 8.73, 11.31], "O81": [8.17, 10.66, 0.5], "O83": [8.83, 1.59, 4.29], "O85": [9.56, 3.55, 2.64], "O86": [8.55, 1.53, 1.35], "O87": [6.31, 2.13, 8.04], "O89": [7.74, 4.47, 7.57], "Si94": [11.13, 3.55, 2.96], "Si96": [10.73, 7.55, 1.42], "Si97": [6.08, 2.1, 9.63], "Si102": [3.29, 5.96, 3.6], "Si105": [8.64, 0.97, 11.21], "Ni108": [8.26, 3.56, 1.22]}}, {"charge": "−3", "unpaired_electrons": 1, "carriers": "on or beside the defect", "lowest_of_the_charges_tried_at_fermi_levels": "above 5.42 eV", "formation_energy_in_r2scan_ev": 14.5, "correction_included_in_hse06_ev": 1.34, "bonds_of_the_added_Ni": "O at 1.85, O at 1.95, O at 1.98 Å", "atoms_with_most_spin": [{"atom": "Ni108", "spin": 0.97}], "other_minima": [{"uncorrected_energy_over_this_in_hse06_ev": 0.12, "unpaired_electrons": 1}], "unpaired_electrons_tried_in_either_method": [1, 3], "starts": {"HSE06": 2, "r²SCAN": 20}, "largest_force_ev_per_angstrom": 0.04, "relaxed_positions_of_atoms_that_moved_over_0.15_angstrom": {"Hf1": [7.56, 9.08, 2.0], "Hf4": [8.0, 3.52, 4.23], "Hf5": [10.24, 5.65, 10.11], "Hf6": [1.72, 8.17, 2.45], "Hf7": [10.51, 1.66, 5.79], "Hf8": [8.99, 9.19, 10.35], "Hf9": [7.34, 6.56, 11.33], "Hf11": [2.52, 3.63, 6.02], "Hf14": [11.27, 7.45, 7.44], "Hf15": [6.0, 5.4, 6.99], "Hf17": [9.74, 0.61, 2.77], "Hf18": [5.1, 2.06, 6.47], "O21": [5.84, 5.79, 8.95], "O22": [7.33, 1.64, 10.53], "O24": [10.83, 6.39, 11.86], "O25": [10.81, 7.21, 3.04], "O26": [0.45, 6.68, 8.88], "O29": [9.5, 3.57, 5.83], "O30": [6.54, 2.04, 4.96], "O31": [7.01, 4.39, 2.75], "O35": [10.08, 5.48, 7.91], "O38": [9.51, 8.59, 1.11], "O39": [0.52, 3.46, 1.34], "O40": [8.36, 10.35, 8.93], "O42": [8.83, 7.22, 9.97], "O43": [3.43, 5.21, 9.83], "O47": [4.86, 6.23, 3.6], "O48": [0.95, 9.52, 3.68], "O49": [3.03, 8.16, 9.2], "O50": [2.73, 7.31, 4.52], "O51": [5.52, 5.81, 11.46], "O52": [6.71, 4.68, 5.2], "O53": [9.94, 2.79, 8.04], "O55": [0.63, 8.32, 0.83], "O57": [0.86, 2.4, 5.96], "O59": [7.3, 7.0, 1.93], "O60": [11.25, 0.26, 1.56], "O62": [2.81, 4.64, 4.35], "O64": [3.18, 1.96, 7.29], "O65": [8.9, 5.7, 4.23], "O66": [5.45, 3.49, 10.21], "O67": [1.86, 4.91, 7.26], "O68": [8.08, 4.73, -0.5], "O69": [8.18, 10.73, 3.46], "O72": [9.87, 1.27, 10.21], "O74": [10.47, 8.87, 8.78], "O75": [10.89, 3.78, 10.25], "O76": [2.69, 1.22, 11.09], "O77": [8.9, 8.61, 6.42], "O78": [11.2, 2.14, 3.75], "O79": [10.75, 11.29, 4.83], "O80": [7.29, 8.67, 11.33], "O81": [8.15, 10.64, 0.44], "O83": [8.82, 1.58, 4.29], "O85": [9.48, 3.59, 2.65], "O86": [8.57, 1.42, 1.38], "O87": [6.28, 2.13, 8.05], "O89": [7.73, 4.48, 7.58], "Si94": [11.06, 3.56, 2.94], "Si96": [10.71, 7.53, 1.41], "Si97": [6.06, 2.11, 9.64], "Si102": [3.28, 5.98, 3.63], "Si105": [8.63, 0.98, 11.22], "Si107": [10.75, 2.41, 9.46], "Ni108": [8.21, 4.12, 1.24]}}]}